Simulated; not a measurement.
{"formula": "HfCu5Au6", "space_group": "Immm", "property": "Mössbauer parameters", "of": {"nucleus": "197Au"}, "method": {"name": "r²SCAN", "program": "dft", "known_error": "Those of linear gold(I) were 11 to 38% too small, and those of square-planar gold(III) up to 1.9 mm/s off, most of all where the measured one is near zero."}, "notes": ["Spin–orbit coupling is left out, which can move the gradients at and beside Hf and Au. In our tests it moved some heavy elements' by next to nothing, and Bi's in Bi₂Se₃ by over half.", "The line was fitted to shifts from −1.47 to +2.45 mm/s, so one outside that range may be further off."], "structure": {"cell": {"a": 4.34, "b": 6.617, "c": 12.81}, "sites": [["Hf", "2a", 0, 0, 0], ["Cu", "2d", 0.5, 0, 0.5], ["Cu", "4i", 0, 0, 0.3292], ["Cu", "4j", 0.5, 0, 0.1553], ["Au", "4h", 0, 0.2287, 0.5], ["Au", "8l", 0, 0.2593, 0.172]], "relaxed_in": "r²SCAN", "starting_structure": "a calculated one from the Alexandria database"}, "values": {"sites": {"Au1": {"isomer_shift_mm_per_s": null, "quadrupole_splitting_mm_per_s": 0.54, "Vzz_1e21_V_per_m2": 4.95, "asymmetry": 0.34, "Vzz_axis": "along a"}, "Au2": {"isomer_shift_mm_per_s": null, "quadrupole_splitting_mm_per_s": 1.09, "Vzz_1e21_V_per_m2": 10.3, "asymmetry": 0.12, "Vzz_axis": "along its bonds to Cu and Hf"}}}, "ground_state": {"method": "r²SCAN", "program": "dft", "energy_above_hull_meV_per_atom": 55, "magnetic_order": "none"}, "notes_on_the_results": {"notes": ["The parameters are for atoms at rest. Velocities are for the γ ray of 77.3 keV. The splitting has the sign of eQVzz, for the ground level's tabulated quadrupole moment Q of +547 mb (Stone, IAEA, INDC(NDS)-0833, 2021). A site's number counts its element's sites in the structure's order.", "At Au1 the isomer shift comes out as +3.38 mm/s.", "At Au2 the isomer shift comes out as +2.47 mm/s.", "By Löwdin's projections in the DFT code, Au1's d orbitals hold 9.66 electrons, and dxy + dx²−y² − (dxz + dyz)/2 − dz² is +0.04, with z along the axis of Vzz; Au2's d orbitals hold 9.71 electrons, and dxy + dx²−y² − (dxz + dyz)/2 − dz² is +0.06, with z along the axis of Vzz. These counts move charge from anions to cations, so they compare only between sites with like neighbours, and to about 0.03 electron. A positive imbalance makes Vzz more positive, but uneven p orbitals, which aren't counted, often outweigh it.", "The isomer shift is against a source in Pt, from the density at the nucleus by a straight line that is fitted to the measured shifts of 12 sites. It misses those by nearly a fifth of their range, so the shift isn't given as a value."]}, "run_times": {"this_property": ["r²SCAN single point with electric field gradients (12 atoms, 1,080 k-points): 3.0 min on 4 vCPUs (Intel Xeon).", "r²SCAN single point with electric field gradients on a coarser k-mesh as a check (12 atoms, 480 k-points): 82 s on 4 vCPUs (Intel Xeon).", "r²SCAN single point (12 atoms, 480 k-points): 1.9 min on 4 vCPUs (Intel Xeon).", "Together these used 25 vCPU-minutes."]}}